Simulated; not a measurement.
{"formula": "Sc9GaAl2", "space_group": "P4/mmm", "property": "Bader charges", "method": {"name": "r²SCAN, with Bader's analysis of the density", "program": "our DFT code", "known_error": "In our tests on over 100 crystals, our DFT code's and VASP's mean charges of an element differed by 0.01 e in the median, and by about 0.3 e at most, in perchlorates, where our DFT code's match a calculation with all the electrons."}, "notes": ["Sites are numbered by element in the order of the structure's list, and are given only where an element's atoms differ by 0.05 e or more.", "A Bader charge is not an oxidation state: in a salt it's usually smaller, and in an alloy it also counts how the atoms share the space.", "Our own script averages the atoms' charges, and gives any maximum of the density on a bond between two like atoms of a non-metal or metalloid to those atoms.", "Electrons between the atoms, as in an electride, count as an atom's unless the density has a maximum there.", "The remaining notes are on the crystal's structure and ground state.", "r²SCAN can give a metal moments that are too large, or that the real one lacks, and can choose the wrong order."], "structure": {"cell": {"a": 4.423, "c": 13.278}, "sites": [["Sc", "1a", 0, 0, 0], ["Sc", "2e", 0, 0.5, 0.5], ["Sc", "2g", 0, 0, 0.3318], ["Sc", "4i", 0, 0.5, 0.1646], ["Ga", "1c", 0.5, 0.5, 0], ["Al", "2h", 0.5, 0.5, 0.3324]], "relaxed_in": "r²SCAN", "starting_structure": "a calculated one from the Alexandria database"}, "values": {"mean_charges_e": {"Sc": 0.93, "Ga": -2.37, "Al": -2.37}, "charges_of_unlike_sites_e": {"Sc1": 0.85, "Sc2": 0.93, "Sc3": 0.95, "Sc4": 0.93}, "mean_basin_volumes_Å3": {"Sc": 15.9, "Ga": 35.1, "Al": 36.6}, "electrons_outside_the_atoms_per_formula_unit": 1.22}, "ground_state": {"method": "r²SCAN", "program": "our DFT code", "energy_above_hull_meV_per_atom": 42, "magnetic_order": "ferromagnetic"}, "notes_on_the_results": {"notes": ["The density has maxima away from the nuclei, whose 1.22 electrons per formula unit belong to no atom.", "The basins leave out 3% of the cell, where the density is under 0.001 electrons per bohr³ or belongs to no atom."]}, "run_times": {"this_property": ["Our DFT code, r²SCAN single point with Bader charges (12 atoms, 384 k-points, spin-polarised): 29 s on 16 vCPUs (AMD EPYC)."]}}